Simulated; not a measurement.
{"formula": "TmNiB4", "space_group": "Pbam", "property": "surface energy and work function", "of": {"face": "(1 0 0)", "termination": "B, with TmNiB2 at 0.62 Å, B at 1.13 Å, B at 1.54 Å and TmNiB at 2.02 Å beneath it as cut"}, "method": {"name": "r²SCAN on a slab", "program": "our DFT code", "known_error": "In our r²SCAN tests, work functions were 0.2 eV too low on average and up to 0.7 (37 faces of 16 crystals), and five elements' mean surface energies within 21% of measurement; compounds' are untested."}, "notes": ["The slab has no spin, so any moment that Ni would take up at the face is left out.", "The surface stress is rough: in our test on one face of a metal, it went from 0.8 to 1.9 N/m with the mesh and the thickness.", "The slab is bare and stoichiometric. A learned potential (PET-OMat) chose its cut and starting positions, from which r²SCAN relaxed it. A reconstruction may have been missed, and no other thickness was tried.", "The remaining notes are on the crystal's structure and ground state.", "A real form can lie above another if it is made at high pressure or temperature. DFT can also misrank two forms, as r²SCAN puts rutile above anatase, and hcp Co above bcc.", "Tm is calculated as trivalent, with its 4f electrons held in the core, so their moment and levels are left out. Its PAW file is pslibrary's, regenerated with an added f projector that was set by agreement with VASP."], "structure": {"cell": {"a": 5.855, "b": 11.356, "c": 3.364}, "sites": [["Tm", "4g", 0.1271, 0.1502, 0], ["Ni", "4g", 0.1336, 0.4117, 0], ["B", "4h", 0.0217, 0.6914, 0.5], ["B", "4h", 0.1136, 0.5473, 0.5], ["B", "4h", 0.1373, 0.967, 0.5], ["B", "4h", 0.2148, 0.8148, 0.5]], "relaxed_in": "r²SCAN", "starting_structure": "a calculated one from the Materials Project", "slab": {"atoms": 48, "thickness_A": 11.7, "surface_cell": {"a": 3.36, "b": 11.36, "gamma": 90.0}}}, "values": {"surface_energy_J_per_m2": 3.02, "work_function_eV": 4.51, "tensile_surface_stress_averaged_over_directions_N_per_m": 1.6, "outer_atoms_move_out_from_slab_middle_A": {"B": -0.28}}, "ground_state": {"method": "r²SCAN", "program": "our DFT code", "energy_above_hull_meV_per_atom": 24, "magnetic_order_without_4f_moments": "none"}, "notes_on_the_results": {"notes": ["The cut breaks 31.4 Tm–B (2.61 to 2.65 Å), 20.9 Ni–B (2.24 to 2.27 Å), 10.5 B–B (1.71 to 1.80 Å), 10.5 Tm–Ni (2.97 to 3.05 Å) and 2.6 Ni–Ni (2.54 Å) bonds per nm², for the two new faces together.", "Another cut of this face gives 2.88 J/m².", "The remaining notes are on the crystal's structure and ground state.", "The crystal lies 24 meV per atom above another structure of this formula, one built by analogy with a form of ErNiB₄, in space group I4/mmm."]}, "run_times": {"this_property": ["The learned potential PET-OMat, first guess at the structure, which DFT may not use (24 atoms): 12 s on 4 vCPUs (AMD EPYC).", "The learned potential PET-OMat, screening and relaxations of candidate slabs, 4 runs: from 48 s (at most 112 atoms, 1 face) to 3.5 min (at most 112 atoms, 12 faces) on 16 vCPUs, summing to 7.9 min.", "Our DFT code, r²SCAN relaxation in a fixed cell, 4 runs (cell with vacuum): from 32 s (24 atoms, 77 k-points, 7 steps) to 3.8 min (120 atoms, 20 k-points, 7 steps) on 16 vCPUs (AMD EPYC), summing to 6.1 min.", "Our DFT code, r²SCAN single point, 7 runs: from 24 s (24 atoms, 1,020 k-points) to 2.5 min (120 atoms, 35 k-points, cell with vacuum) on 16 vCPUs (AMD EPYC), summing to 6.4 min.", "Together these used 5.5 vCPU-hours.", "These runs were for 4 cuts of its faces together."]}}